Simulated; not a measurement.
{"formula": "In5S5Cl", "space_group": "P2_1/m", "property": "Bader charges", "method": {"name": "r²SCAN, with Bader's analysis of the density", "program": "our DFT code", "known_error": "In our tests on over 100 crystals, our DFT code's and VASP's mean charges of an element differed by 0.01 e in the median, and by about 0.3 e at most, in perchlorates, where our DFT code's match a calculation with all the electrons."}, "notes": ["Sites are numbered by element in the order of the structure's list, and are given only where an element's atoms differ by 0.05 e or more.", "A Bader charge is not an oxidation state: in a salt it's usually smaller, and in an alloy it also counts how the atoms share the space.", "Our own script averages the atoms' charges, and gives any maximum of the density on a bond between two like atoms of a non-metal or metalloid to those atoms.", "The remaining notes are on the crystal's structure and ground state.", "The gap in r²SCAN is typically 20 to 30% too narrow, by our tests."], "values": {"mean_charges_e": {"In": 1.13, "S": -0.99, "Cl": -0.71}, "charges_of_unlike_sites_e": {"In1": 0.99, "In2": 1.48, "In3": 0.77, "In4": 1.45, "In5": 0.96, "S1": -0.98, "S2": -0.99, "S3": -0.95, "S4": -1.0, "S5": -1.02}, "mean_basin_volumes_Å3": {"In": 20.3, "S": 27.9, "Cl": 27.9}}, "structure": {"cell": {"a": 8.979, "b": 3.932, "c": 15.253, "beta": 93.8}, "sites": [["In", "2e", 0.0429, 0.25, 0.1445], ["In", "2e", 0.1365, 0.25, 0.5635], ["In", "2e", 0.3665, 0.25, 0.3428], ["In", "2e", 0.6569, 0.25, 0.9457], ["In", "2e", 0.7622, 0.25, 0.2089], ["S", "2e", 0.0344, 0.25, 0.4005], ["S", "2e", 0.1665, 0.25, 1.0008], ["S", "2e", 0.3175, 0.25, 0.6998], ["S", "2e", 0.5348, 0.25, 0.0991], ["S", "2e", 0.791, 0.25, 0.7977], ["Cl", "2e", 0.673, 0.25, 0.4925]], "relaxed_in": "r²SCAN", "starting_structure": "a measured one from the Crystallography Open Database"}, "ground_state": {"method": "r²SCAN", "program": "our DFT code", "energy_above_hull_meV_per_atom": 7, "magnetic_order": "none"}, "run_times": {"this_property": ["Our DFT code, r²SCAN single point with Bader charges (22 atoms, 80 k-points): 17 s on 16 vCPUs (AMD EPYC)."]}}